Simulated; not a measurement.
{"formula": "Na3(CO3)Cl", "space_group": "R-3c", "property": "effective masses", "method": {"name": "r²SCAN without spin–orbit coupling or phonons, as the bare bands' conductivity masses, averaged over each edge's carriers at 300 K", "program": "The DFT code and BoltzTraP2 26.3.1", "known_error": "We have no test on bands as narrow as its holes', whose masses depend strongly on the functional, and whose real carriers often hop as small polarons, while in our tests the electrons' masses of 12 semiconductors were 8% off HSE06's."}, "notes": ["A carrier's mass is the harmonic mean over directions.", "The distance to the next band is the least at one k-point, among the states within 0.1 eV of the edge.", "A density-of-states mass gives the effective density of states at 300 K, and can lie under the conductivity mass where a band isn't parabolic.", "The remaining notes are on the crystal's structure and ground state.", "The gap in r²SCAN is typically 20 to 30% too narrow, by our tests."], "values": {"electron_mass_mₑ": 0.54, "electron_masses_by_direction_mₑ": {"in the ab plane": 0.51, "along c": 0.59}, "electron_density_of_states_mass_mₑ": 0.53, "effective_density_of_conduction_states_at_300_K_per_cm3": 9.7e+18, "conduction_bottom_at": "Γ", "distance_to_the_next_conduction_band_eV": 1.43, "hole_mass_mₑ": 8.9, "hole_masses_by_direction_mₑ": {"in the ab plane": 7.6, "along c": 14}, "hole_density_of_states_mass_mₑ": 7.1, "effective_density_of_valence_states_at_300_K_per_cm3": 4.7e+20, "valence_top_at": "Γ", "distance_to_the_next_valence_band_eV": 0.06}, "structure": {"cell": {"a": 7.81, "c": 12.861}, "sites": [["Na", "18e", 0.3492, 0, 0.25], ["C", "6a", 0, 0, 0.25], ["O", "18e", 0.8344, 0, 0.25], ["Cl", "6b", 0, 0, 0]], "relaxed_in": "r²SCAN", "starting_structure": "a calculated one, made by putting other elements into a structure from the Materials Project or the Crystallography Open Database and relaxing it with the learned potential PET-OMat"}, "ground_state": {"method": "r²SCAN", "program": "dft", "energy_above_hull_meV_per_atom": 17, "magnetic_order": "none"}, "run_times": {"this_property": ["r²SCAN single point with band energies (16 atoms, 50 k-points, bands at 44 k-points): 14 s on 4 vCPUs (Intel Xeon).", "r²SCAN single point with band energies, 4 runs (16 atoms, 50 k-points): from 5 s (bands at 96 k-points) to 13 s (bands at 320 k-points) on 16 vCPUs, summing to 37 s.", "BoltzTraP2, band interpolation and Boltzmann transport (16 atoms, 3 bands, 180 irreducible k-points): 5 s on 4 vCPUs (AMD EPYC).", "Together these used 11 vCPU-minutes."]}}